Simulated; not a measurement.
{"formula": "RbKNp2Cl8", "space_group": "P-1", "property": "refractive index and optical absorption", "method": {"name": "r²SCAN+rVV10 by independent particles, moved to HSE06's gap, without excitons, local fields, phonons or spin–orbit coupling", "program": "dft", "known_error": "We have no test on magnets, and in our tests on 54 other crystals with direct gaps over 1.2 eV, it missed the refractive index measured below the gap by 3% on average."}, "notes": ["Spin–orbit coupling, which is left out, splits a partly filled f shell, and may change the gap and this spectrum markedly.", "The onsets share the error of HSE06's gap. We have no test on such magnets, and in our tests on four magnetic dioxides of actinides HSE06 missed the measured gap by 0.3 eV on average.", "The remaining notes are on the crystal's structure and ground state.", "A partly filled 5f shell has several states in r²SCAN, and a calculation can end in one that is up to 0.1 eV per atom above the lowest, with another gap and another ranking of the magnetic orders.", "The ground state's moments on neptunium are the spins alone, without the orbital moments that spin–orbit coupling brings. The real moments on neptunium, and their order, may be quite different, or they may vanish.", "r²SCAN puts the filled 5f levels of neptunium too high and the empty ones too low, so the real gap may be much wider than r²SCAN's, as it was by 1.5 to 2 eV in our tests of three dioxides.", "With spin–orbit coupling a gap in r²SCAN+rVV10 is usually too narrow, so it needn't be nearer the real one than the gap without.", "r²SCAN+rVV10 can choose the wrong magnetic order, or give one to a crystal that really has none."], "caution": "Some of these results are doubtful; see the notes after them.", "values": {"refractive_index_at_long_wavelengths": 1.73, "electronic_permittivity": 2.99, "refractive_index_at_589_nm": 1.75, "refractive_index_at_589_nm_by_polarisation": {"at 26° from a": 1.73, "at 30° from c": 1.76, "at 47° from b": 1.77}, "birefringence_at_long_wavelengths": 0.037, "birefringence_at_589_nm": 0.042, "abbe_number": 38, "onset_of_direct_absorption_at_1_per_μm_eV": 3.95, "onset_above_band_gap_eV": 0.19, "onset_of_direct_absorption_at_10_per_μm_eV": 5.11, "direct_absorption_at_589_nm_per_μm": 0, "efficiency_of_an_ideal_solar_cell_0.5_μm_thick_by_direct_absorption_percent": 0.2}, "structure": {"cell": {"a": 5.258, "b": 8.378, "c": 9.094, "alpha": 74.92, "beta": 113.78, "gamma": 97.28}, "sites": [["Rb", "1a", 0, 0, 0], ["K", "1b", 0, 0, 0.5], ["Np", "2i", 0.5799, 0.5039, 0.2581], ["Cl", "2i", 0.4152, 0.1844, 0.3323], ["Cl", "2i", 0.3615, 0.1619, 0.7786], ["Cl", "2i", 0.1737, 0.5557, 0.3807], ["Cl", "2i", 0.2294, 0.626, 0.9325]], "relaxed_in": "r²SCAN+rVV10", "starting_structure": "a calculated one from the Alexandria database"}, "ground_state": {"method": "r²SCAN+rVV10", "program": "dft", "energy_above_hull_meV_per_atom": 75, "magnetic_order": "antiferromagnetic", "kind_of_order_is_decided_in_this_method": false}, "notes_on_the_results": {"notes": ["Every transition is moved up by 1.89 eV, which makes the least direct gap 3.76 eV, as in HSE06. That is also its band gap.", "The transition across r²SCAN+rVV10's least direct gap is forbidden or nearly so: its Kane energy 2|p|²/m is under 0.01 eV. No transition at that point up to 3.0 eV higher has a mean Kane energy of 1 eV.", "Some polarisation reaches 1 per μm at 3.83 eV, but from 4.31 to 4.59 eV none does, and only at 4.86 eV do they all. The first polarisation lies at 16° from c and the last at 15° from b, 57° apart. In between, the strongest absorption falls back to 0.00 per μm, at 4.49 eV.", "Up to 11 eV, the mean ε₂, smoothed by 0.1 eV, has peaks of 0.16 at 4.1 eV, 1.3 at 5.3 eV and 0.82 at 6.5 eV.", "The shift exceeds the gap that it corrects, so the strength of the absorption near the edge is uncertain. Where that absorption is strong, the index is uncertain too, even at long wavelengths. In a magnet one shift for all transitions is crude, and those within an ion's own shell, which colour many such crystals, are missing. With Np, spin–orbit coupling could lower the edge by anything from almost nothing to about 1.2 eV, and no value from this spectrum is corrected for that. If p, d or f levels of Np form a band edge, spin–orbit coupling mixes them, which can brighten a weak or forbidden transition, though not one that parity forbids, and can shrink the spread between polarisations. r²SCAN+rVV10 misplaces the f levels of Np, so the transitions from or to them are unreliable.", "A weaker band lies below the main absorption, and the onset at 1 per μm may be either's.", "The remaining notes are on the crystal's structure and ground state.", "The crystal's relaxation moved far from the starting structure.", "The magnetic order is undecided, since the lowest states are too close to rank with confidence.", "The gap depends on the order: in r²SCAN+rVV10 and on the same k-points, another state, with a net moment of 8.0 μB per formula unit, has a gap that is 0.07 eV narrower."]}, "run_times": {"this_property": ["HSE06 single point with band energies, 2 runs (24 atoms, 12 k-points, bands at 7 k-points, spin-polarised): 18 to 21 min each on 32 vCPUs (Intel Xeon).", "PBEsol+U single point, 2 runs (24 atoms, 6 k-points, spin-polarised): 32 s to 6.2 min each on 4 vCPUs (Intel Xeon).", "PBEsol+U search for the lowest filling of the orbitals (24 atoms, 6 k-points, spin-polarised, light settings): 2.6 min on 4 vCPUs (Intel Xeon).", "r²SCAN+rVV10 single point with independent-particle optics, 2 runs (24 atoms, 56 k-points, spin-polarised): 10 min (1 k-point for the optics, 93 empty bands) and 74 min (172 empty bands, k·p interpolation between the k-points) on 16 vCPUs (Intel Xeon).", "Together these used 44 vCPU-hours."]}}